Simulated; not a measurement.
{"formula": "Ta3N5", "space_group": "Cmcm", "property": "core-level shift in X-ray photoemission", "of": {"line": "N 1s", "reference": "TiN, in space group 225"}, "method": {"name": "r²SCAN without spin–orbit coupling, with a core electron taken out of one atom in a supercell of 80 atoms, and the valence electrons relaxed (ΔSCF). Our own script subtracts the reference crystal's result", "program": "VASP 6.6.1, with our DFT code and pydefect 0.10.1 for a charged supercell's images", "known_error": "In our tests on 31 lines of mostly covalent crystals with a gap and no oxygen or halogen, it missed the measured shifts by 0.3 eV on average, usually too high, and by about 0.9 in diamond, AlN and ZnS, while in ionic oxides most shifts were about 1 eV too high."}, "notes": ["The hole leaves the supercell charged. The screening part includes a correction of +0.22 eV for its periodic images, with the electrons' permittivity of 9.1 to 9.6 that our DFT code gives in r²SCAN.", "Counted from the valence band's top, as the known error's measurements of such crystals are too, a shift tells as much of that top as of the atom's charge. Counted from the Fermi level, as most spectra are, the line would lie higher by up to that top's real distance from the conduction band. The top is r²SCAN's, whose error differs between kinds of state, so a small shift between two crystals with unlike tops may be the functional's.", "The sites of N are numbered as the structure lists them, and a value without a site is the mean over its atoms.", "A positive shift is a higher binding energy than the reference's. The initial-state part is from the level's depth in the ground state, and the screening part is positive where the hole is screened less well than in the reference. Satellites, vibrations and surfaces are left out.", "The level's depth is from the crystal's own cell, and the screening part from two runs of the supercell with the same settings, with the hole and without. There the hole's atom is a species of its own, and the others may have softer PAW files.", "The reference was calculated at its measured structure.", "The remaining notes are on the crystal's structure and ground state.", "The gap in r²SCAN is typically 20 to 30% too narrow, by our tests."], "values": {"binding_energy_from_the_valence_band_top_eV": 395.11, "binding_energy_shift_eV": -2.06, "initial_state_part_eV": -2.54, "screening_part_eV": 0.48, "binding_energy_from_the_valence_band_top_by_site_eV": {"N1": 395.28, "N2": 395.01, "N3": 395.12}, "binding_energy_shift_by_site_eV": {"N1": -1.89, "N2": -2.16, "N3": -2.05}, "initial_state_part_by_site_eV": {"N1": -2.33, "N2": -2.66, "N3": -2.53}, "screening_part_by_site_eV": {"N1": 0.44, "N2": 0.5, "N3": 0.48}, "counted_from": "the valence band's top", "reference_counted_from": "the Fermi level"}, "structure": {"cell": {"a": 3.873, "b": 10.26, "c": 10.296}, "sites": [["Ta", "4c", 0, 0.1968, 0.25], ["Ta", "8f", 0, 0.1334, 0.56], ["N", "4c", 0, 0.7631, 0.25], ["N", "8f", 0, 0.047, 0.1188], ["N", "8f", 0, 0.3079, 0.0741]], "relaxed_in": "r²SCAN", "starting_structure": "a measured one from the Crystallography Open Database"}, "ground_state": {"method": "r²SCAN", "program": "our DFT code", "energy_above_hull_meV_per_atom": 0, "magnetic_order": "none"}, "run_times": {"this_property": ["Our DFT code, r²SCAN DFPT permittivity and Born charges with their ground state (16 atoms, 80 k-points, further k-points of its own for the field's response): 31 s on 16 vCPUs (AMD EPYC).", "pydefect, image-charge correction: 2 s on 4 vCPUs (AMD EPYC).", "Its runs, timed or not, include those on its reference."]}}